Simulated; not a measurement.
{"formula": "C6H5N3O4", "space_group": "P-1", "property": "orbital make-up of the electronic states", "method": {"name": "r²SCAN+rVV10, with Löwdin's projections of the states", "program": "our DFT code", "known_error": "In our tests on 61 crystals, our DFT code and VASP agreed within 0.05 eV on a centre and 1 point on a share nine times in ten, but another choice of orbitals often changes a share by 10 to 60% of itself, and typically moves a centre by 0.1 eV, or by 0.3 for an early metal's d and 0.7 for a metal's p."}, "notes": ["Our DFT code projects the states on free atoms' orbitals, made orthogonal by Löwdin's method, and our own script averages over energy, so counts and shares are approximate.", "A shell's centre is the mean energy of the middle 80% of its filled states, over all its element's atoms, and its marks are the means around their 10% and 90% points. Its count includes its share of the bonds, so a formally empty shell has one too.", "Energies are from the valence-band top, and states are counted down to −12 eV. A shell may have gaps between its marks, so its centre is a mean and needn't be a level. Weight in a distant band can pull a mark far out, and the centre too.", "The shares of the highest filled and the lowest empty state are means over any states that are degenerate with them. Those within 0.3 eV can differ, since a flatter band nearby can outweigh that state.", "The rest of the states lies in shells that aren't named, such as most elements' outer s, or in no orbital, as between the atoms.", "The remaining notes are on the crystal's structure and ground state.", "In a crystal of molecules, the gap in r²SCAN+rVV10 was typically 35 to 45% narrower than by G₀W₀ in our tests."], "caution": "Some of these results are doubtful; see the notes after them.", "structure": {"cell": {"a": 6.786, "b": 7.683, "c": 13.756, "alpha": 83.5, "beta": 79.36, "gamma": 82.21}, "sites": [["C", "2i", 0.1437, 0.0145, 0.28], ["C", "2i", 0.169, 0.9874, 0.3789], ["C", "2i", 0.1802, 0.8777, 0.2185], ["C", "2i", 0.2288, 0.8194, 0.4184], ["C", "2i", 0.2423, 0.7101, 0.2573], ["C", "2i", 0.2452, 0.3379, 0.7793], ["C", "2i", 0.26, 0.3266, 0.8802], ["C", "2i", 0.2633, 0.6801, 0.3574], ["C", "2i", 0.2832, 0.188, 0.7292], ["C", "2i", 0.3131, 0.1634, 0.9312], ["C", "2i", 0.3415, 0.0282, 0.7801], ["C", "2i", 0.3569, 0.0142, 0.8801], ["H", "2i", 0.1437, 0.5944, 0.8846], ["H", "2i", 0.1427, 0.0972, 0.4241], ["H", "2i", 0.1581, 0.9015, 0.1421], ["H", "2i", 0.2007, 0.4638, 0.7405], ["H", "2i", 0.2709, 0.6015, 0.2107], ["H", "2i", 0.2513, 0.7972, 0.4946], ["H", "2i", 0.2716, 0.1949, 0.6515], ["H", "2i", 0.3158, 0.1538, 1.0097], ["H", "2i", 0.3862, 0.4173, 0.3384], ["H", "2i", 0.395, 0.8862, 0.918], ["O", "2i", 0.009, 0.204, 0.1613], ["O", "2i", 0.0743, 0.3149, 0.2883], ["O", "2i", 0.184, 0.5143, 0.5482], ["O", "2i", 0.1984, 0.6804, 0.0279], ["O", "2i", 0.3166, 0.8753, 0.6495], ["O", "2i", 0.3242, 0.2661, 0.4899], ["O", "2i", 0.3384, 0.4132, 0.0619], ["O", "2i", 0.4767, 0.7389, 0.7639], ["N", "2i", 0.0729, 0.1894, 0.2413], ["N", "2i", 0.2088, 0.4858, 0.9228], ["N", "2i", 0.2527, 0.5265, 0.0092], ["N", "2i", 0.2746, 0.4263, 0.4815], ["N", "2i", 0.3318, 0.5076, 0.3891], ["N", "2i", 0.3807, 0.8715, 0.7273]], "relaxed_in": "r²SCAN+rVV10", "starting_structure": "a measured one from the Crystallography Open Database"}, "values": {"filled_shells": {"C 2p": {"electrons_per_atom": 2.8, "centre_eV": -4.61, "lower_mark_eV": -9.4, "upper_mark_eV": -0.7}, "H 1s": {"electrons_per_atom": 0.6, "centre_eV": -6.1, "lower_mark_eV": -10.3, "upper_mark_eV": -3.0}, "O 2p": {"electrons_per_atom": 4.4, "centre_eV": -3.38, "lower_mark_eV": -8.3, "upper_mark_eV": -1.1}, "N 2p": {"electrons_per_atom": 2.3, "centre_eV": -6.97, "lower_mark_eV": -9.5, "upper_mark_eV": -1.8}}, "shares_within_0.3_eV_of_the_valence_band_top_percent": {"C 2p": 59, "N 2p": 20, "O 2p": 20, "the rest": 1}, "shares_within_0.3_eV_of_the_conduction_band_bottom_percent": {"O 2p": 44, "N 2p": 28, "C 2p": 25, "the rest": 3}, "shares_of_the_highest_filled_state_percent": {"C 2p": 59, "O 2p": 20, "N 2p": 20, "the rest": 1}, "shares_of_the_lowest_empty_state_percent": {"O 2p": 43, "N 2p": 29, "C 2p": 25, "the rest": 3}}, "ground_state": {"method": "r²SCAN+rVV10", "program": "our DFT code", "energy_above_hull_meV_per_atom": 564, "magnetic_order": "none"}, "notes_on_the_results": {"notes": ["What a shell has below the lowest energy that is counted, as in the 2s bands of N, O and F, is left out, so its count can be short. That limit may run through a band here, so the marks and centres of H 1s may depend on it."]}, "run_times": {"this_property": ["Our DFT code, r²SCAN+rVV10 single point with density of states (72 atoms, 48 k-points, 360-point k-mesh for the density of states): 7.3 min on 16 vCPUs (Intel Xeon)."]}}